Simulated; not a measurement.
{"series": "Responses to fields and strains: Hf0.5Zr0.5O2 with n Ce on cation sites, in a cell of 32 formula units, as a (001) film at +2% strain", "what_changes": "the number n", "about": "These values are gathered from the members' own records, and the series may have further members that aren't given here. A pair of members is compared in the methods that have both. The methods disagree on it if two put it in opposite orders, each by more than any stated margin, and it's otherwise too close to tell if one is within that margin. Signs are counted likewise. A percentage is null where the mean size is within the margin. Agreement between methods doesn't show that they're right.", "quantities": [{"quantity": "the polar phase's static permittivity normal to the film", "methods_and_checks": ["DFT, for one domain at 0 K, from structures that the learned potential PET-MAD proposed. Each functional has its own relaxations. Against measurements, the static permittivity of stress-free cells in r²SCAN+rVV10 had errors of −31 to +145% (8 values) in HfO2 and its alloys and −11 to +27% (6 values) in ZrO2 and its alloys."], "members": [{"member": "n = 0 (Hf16Zr16O64)", "r²SCAN+rVV10": 25.7, "r²SCAN": 26.9, "PBEsol": 26.7, "LDA": 24.6}, {"member": "n = 2 (Hf15Zr15Ce2O64)", "r²SCAN+rVV10": 27.5, "r²SCAN": 28.8, "PBEsol": 28.6, "LDA": 26.4}, {"member": "n = 4 (Hf14Zr14Ce4O64)", "r²SCAN+rVV10": 29.8, "r²SCAN": 31.4, "PBEsol": 31.0, "LDA": 28.7}], "agreement": {"margin": 0.3, "all methods": {"on_each_member's_sign": {"agree": 3, "disagree": 0}, "on_each_pair's_order": {"agree": 3, "disagree": 0}}, "r²SCAN against r²SCAN+rVV10": {"on_each_member's_sign": {"agree": 3, "disagree": 0}, "on_each_pair's_order": {"agree": 3, "disagree": 0}, "mean_difference": 1.37, "mean_absolute_difference_as_percent_of_the_mean_size": 4.9, "mean_absolute_difference_in_changes_between_members_as_percent_of_their_mean_size": 9.8}, "PBEsol against r²SCAN+rVV10": {"on_each_member's_sign": {"agree": 3, "disagree": 0}, "on_each_pair's_order": {"agree": 3, "disagree": 0}, "mean_difference": 1.1, "mean_absolute_difference_as_percent_of_the_mean_size": 4.0, "mean_absolute_difference_in_changes_between_members_as_percent_of_their_mean_size": 4.9}, "LDA against r²SCAN+rVV10": {"on_each_member's_sign": {"agree": 3, "disagree": 0}, "on_each_pair's_order": {"agree": 3, "disagree": 0}, "mean_difference": -1.1, "mean_absolute_difference_as_percent_of_the_mean_size": 4.0, "mean_absolute_difference_in_changes_between_members_as_percent_of_their_mean_size": 0.0}}}, {"quantity": "the polar phase's e33, in C/m²", "methods_and_checks": ["DFT, for one domain at 0 K, from structures that the learned potential PET-MAD proposed. Each functional has its own relaxations. Signs are for an axis along the polarisation, as counted from the fluorite structure. This quantity wasn't checked against measurements in HfO2 or ZrO2."], "members": [{"member": "n = 0 (Hf16Zr16O64)", "r²SCAN+rVV10": -2.15, "r²SCAN": -2.11, "PBEsol": -2.08, "LDA": -2.17}, {"member": "n = 2 (Hf15Zr15Ce2O64)", "r²SCAN+rVV10": -2.24, "r²SCAN": -2.18, "PBEsol": -2.14, "LDA": -2.25}, {"member": "n = 4 (Hf14Zr14Ce4O64)", "r²SCAN+rVV10": -2.34, "r²SCAN": -2.32, "PBEsol": -2.22, "LDA": -2.32}], "agreement": {"margin": 0.015, "all methods": {"on_each_member's_sign": {"agree": 3, "disagree": 0}, "on_each_pair's_order": {"agree": 3, "disagree": 0}}, "r²SCAN against r²SCAN+rVV10": {"on_each_member's_sign": {"agree": 3, "disagree": 0}, "on_each_pair's_order": {"agree": 3, "disagree": 0}, "mean_difference": 0.04, "mean_absolute_difference_as_percent_of_the_mean_size": 1.8, "mean_absolute_difference_in_changes_between_members_as_percent_of_their_mean_size": 21.1}, "PBEsol against r²SCAN+rVV10": {"on_each_member's_sign": {"agree": 3, "disagree": 0}, "on_each_pair's_order": {"agree": 3, "disagree": 0}, "mean_difference": 0.0967, "mean_absolute_difference_as_percent_of_the_mean_size": 4.3, "mean_absolute_difference_in_changes_between_members_as_percent_of_their_mean_size": 26.3}, "LDA against r²SCAN+rVV10": {"on_each_member's_sign": {"agree": 3, "disagree": 0}, "on_each_pair's_order": {"agree": 3, "disagree": 0}, "mean_difference": -0.00333, "mean_absolute_difference_as_percent_of_the_mean_size": 0.7, "mean_absolute_difference_in_changes_between_members_as_percent_of_their_mean_size": 21.1}}}, {"quantity": "the polar phase's d33 with its plane clamped, in pm/V", "methods_and_checks": ["DFT, for one domain at 0 K, from structures that the learned potential PET-MAD proposed. Each functional has its own relaxations. Signs are for an axis along the polarisation, as counted from the fluorite structure. This quantity wasn't checked against measurements in HfO2 or ZrO2."], "members": [{"member": "n = 0 (Hf16Zr16O64)", "r²SCAN+rVV10": -6.04, "r²SCAN": -5.87, "PBEsol": -6.06, "LDA": -6.19}, {"member": "n = 2 (Hf15Zr15Ce2O64)", "r²SCAN+rVV10": -6.52, "r²SCAN": -6.31, "PBEsol": -6.47, "LDA": -6.61}, {"member": "n = 4 (Hf14Zr14Ce4O64)", "r²SCAN+rVV10": -7.02, "r²SCAN": -6.96, "PBEsol": -6.84, "LDA": -6.92}], "agreement": {"margin": 0.05, "all methods": {"on_each_member's_sign": {"agree": 3, "disagree": 0}, "on_each_pair's_order": {"agree": 3, "disagree": 0}}, "r²SCAN against r²SCAN+rVV10": {"on_each_member's_sign": {"agree": 3, "disagree": 0}, "on_each_pair's_order": {"agree": 3, "disagree": 0}, "mean_difference": 0.147, "mean_absolute_difference_as_percent_of_the_mean_size": 2.2, "mean_absolute_difference_in_changes_between_members_as_percent_of_their_mean_size": 15.3}, "PBEsol against r²SCAN+rVV10": {"on_each_member's_sign": {"agree": 3, "disagree": 0}, "on_each_pair's_order": {"agree": 3, "disagree": 0}, "mean_difference": 0.07, "mean_absolute_difference_as_percent_of_the_mean_size": 1.3, "mean_absolute_difference_in_changes_between_members_as_percent_of_their_mean_size": 20.4}, "LDA against r²SCAN+rVV10": {"on_each_member's_sign": {"agree": 3, "disagree": 0}, "on_each_pair's_order": {"agree": 3, "disagree": 0}, "mean_difference": -0.0467, "mean_absolute_difference_as_percent_of_the_mean_size": 1.7, "mean_absolute_difference_in_changes_between_members_as_percent_of_their_mean_size": 25.5}}}, {"quantity": "the monoclinic phase's static permittivity normal to the film, with its long axis (when stress-free) in the film's plane and its twofold axis in the film's plane", "methods_and_checks": ["DFT, for one domain at 0 K, from structures that the learned potential PET-MAD proposed. Each functional has its own relaxations. Against measurements, the static permittivity of stress-free cells in r²SCAN+rVV10 had errors of −31 to +145% (8 values) in HfO2 and its alloys and −11 to +27% (6 values) in ZrO2 and its alloys."], "members": [{"member": "n = 0 (Hf16Zr16O64)", "r²SCAN+rVV10": 20.9, "r²SCAN": 21.4, "PBEsol": 22.1, "LDA": 21.0}, {"member": "n = 2 (Hf15Zr15Ce2O64)", "r²SCAN+rVV10": 21.9, "r²SCAN": 22.3, "PBEsol": 22.9, "LDA": 21.8}, {"member": "n = 4 (Hf14Zr14Ce4O64)", "r²SCAN+rVV10": 23.0, "r²SCAN": 23.4, "PBEsol": 23.8, "LDA": 22.8}], "agreement": {"margin": 0.2, "all methods": {"on_each_member's_sign": {"agree": 3, "disagree": 0}, "on_each_pair's_order": {"agree": 3, "disagree": 0}}, "r²SCAN against r²SCAN+rVV10": {"on_each_member's_sign": {"agree": 3, "disagree": 0}, "on_each_pair's_order": {"agree": 3, "disagree": 0}, "mean_difference": 0.433, "mean_absolute_difference_as_percent_of_the_mean_size": 2.0, "mean_absolute_difference_in_changes_between_members_as_percent_of_their_mean_size": 4.8}, "PBEsol against r²SCAN+rVV10": {"on_each_member's_sign": {"agree": 3, "disagree": 0}, "on_each_pair's_order": {"agree": 3, "disagree": 0}, "mean_difference": 1.0, "mean_absolute_difference_as_percent_of_the_mean_size": 4.6, "mean_absolute_difference_in_changes_between_members_as_percent_of_their_mean_size": 19.0}, "LDA against r²SCAN+rVV10": {"on_each_member's_sign": {"agree": 3, "disagree": 0}, "on_each_pair's_order": {"agree": 3, "disagree": 0}, "mean_difference": -0.0667, "mean_absolute_difference_as_percent_of_the_mean_size": 0.6, "mean_absolute_difference_in_changes_between_members_as_percent_of_their_mean_size": 14.3}}}]}